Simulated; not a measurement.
{"formula": "Ti2Cu2Zn", "space_group": "Cmmm", "property": "plasma frequency and Fermi velocity", "method": {"name": "r²SCAN", "program": "The DFT code and BoltzTraP2 26.3.1", "known_error": "In our tests on 28 metals, its plasma frequencies missed the measured ones by 13% in the median and were mostly too high, most of all in the magnets Fe and FeSn, at 1.7 and 2.6 times the measured."}, "notes": ["BoltzTraP2 interpolated the bands from 480 irreducible k-points. The sums over the Fermi surface are at 300 K, without spin–orbit coupling. The plasma frequency is Drude's, unscreened. All electrons are taken to have one mean free path λ, which isn't calculated. Correlations that make electrons heavier are left out."], "values": {"plasma_frequency_eV": 4.69, "rms_fermi_velocity_1e5_m_per_s": 4.31, "resistivity_times_mean_free_path_1e-16_ohm_m2": 9.91, "lowest_plasma_frequency_eV": 2.81, "highest_plasma_frequency_eV": 6.54, "resistivity_times_mean_free_path_along_best_axis_1e-16_ohm_m2": 5.45, "resistivity_times_mean_free_path_along_worst_axis_1e-16_ohm_m2": 24.5}, "structure": {"cell": {"a": 4.199, "b": 12.736, "c": 2.586}, "sites": [["Ti", "4i", 0, 0.1152, 0], ["Cu", "4j", 0, 0.3008, 0.5], ["Zn", "2c", 0.5, 0, 0.5]], "relaxed_in": "r²SCAN", "starting_structure": "a calculated one from the Alexandria database"}, "ground_state": {"method": "r²SCAN", "program": "dft", "energy_above_hull_meV_per_atom": 45, "magnetic_order": "none"}, "notes_on_the_results": {"notes": ["The plasma frequency is 6.54 eV along c, 3.92 along a and 2.81 along b, with a root mean square of 4.69. On their own k-mesh, these sums have 0.63 states per eV and atom at the Fermi level.", "The resistivity times λ is 5.45 × 10⁻¹⁶ Ω m² along c, 12.8 along a and 24.5 along b, with a harmonic mean of 9.91."]}, "run_times": {"this_property": ["r²SCAN single point with band energies, 3 runs (5 atoms, 640 k-points): from 16 s (bands at 184 k-points) to 18 s (bands at 480 k-points) on 4 vCPUs (AMD EPYC), summing to 51 s.", "BoltzTraP2, band interpolation and Boltzmann transport, 2 runs (5 atoms, 5 bands): 5 s (184 irreducible k-points) and 6 s (480 irreducible k-points) on 4 vCPUs (AMD EPYC).", "Together these used 4.1 vCPU-minutes."]}}